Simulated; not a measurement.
{"material": "amorphous Ag₁₁Se₆₀S₂₉", "family": "selector and phase-change alloys", "design": {"base": "Se", "second": "S", "second_percent": 29, "third": "Ag", "third_percent": 11, "fourth": null, "fourth_percent": 0}, "nominal_atomic_percent": {"Ag": 11.0, "S": 29.0, "Se": 60.0}, "method": "One cell of this glass, which learned potentials quenched from the melt and DFT then relaxed. One cell's values scatter about the glass's. The melts were cooled under a load, which was chosen to bring six trial glasses near their measured densities. So fast a quench leaves more disorder than a real glass has, and the composition may really crystallise or unmix. VASP then calculated the cells in r²SCAN+rVV10 at one k-point, without spin. A learned potential proposes how the ions follow a strain or a field, and directions in which it slides are pinned. That can leave one cell's modulus a fifth too high. The moduli are Voigt's averages, an upper bound. Neighbours are counted within 0.4 Å of the sum of their covalent radii but not across four-membered rings, and their means are over the atoms. The mean bond length averages each kind of bond's median. The formation energy is from the elements' crystals and molecules, with no correction. The electrons' responses are plain r²SCAN's. The spectrum is of independent electrons on a finer mesh, with the empty bands raised by HSE06's shift. Tauc's line is fitted where α is 100,000 to 400,000 per cm. The index is at 1550 nm, from that spectrum alone. The index leaves out the defects' absorption, below the Tauc gap or under 0.25 eV in r²SCAN. A nearly gapless cell's index can be a fifth from the others'.", "check_against_measurements": {"summary": "Against measurements on chalcogenide films and glasses, this method's mean error, and its root-mean-square error in a change, were: density 3% low and 4% (32 cases, and 1 with no value); Young's modulus 14% low and 20% (32 cases); index 7% high and 11% (18 cases); dielectric constant κ 4% high and 24% (8 cases, and 2 with no value); Tauc gap 22% low and 29% (27 cases). Over amorphous materials of all sorts, they were 1% high and 2% for 50 bond lengths, and 1% high and 13% for 53 coordination numbers. Between like materials the Tauc gap did no better than predicting no change. There were too few cases to judge dielectric constant κ. No formation energy or thermal conductivity was compared.", "properties": {"density": {"bar": "met", "least_change_taken_as_resolved": "10%"}, "Young's modulus": {"bar": "missed, with an error in a change of 20%, against a bar of 13% and 44% for predicting no change", "least_change_taken_as_resolved": "22%"}, "refractive index": {"bar": "missed, with an error in a change of 11%, against a bar of 3.5% and 22% for predicting no change", "least_change_taken_as_resolved": "13%"}, "mean bond length": {"bar": "missed, with an error in a change of 2.7% among films, against a bar of 2% and 22% for predicting no change", "least_change_taken_as_resolved": "4%"}, "mean coordination number": {"bar": "missed, with an error in a change of 13% (15% among films), against a bar of 10% and 69% for predicting no change", "least_change_taken_as_resolved": "17%"}}, "failed": {"Tauc gap, between like materials": "an error in a change of 29%, against a bar of 9% and 24% for predicting no change"}}, "atoms_in_the_cell": {"Ag": 12, "S": 29, "Se": 60}, "density_g_per_cm3": 4.294, "youngs_modulus_gpa": 16.816, "mean_coordination": 2.594, "mean_bond_length_angstrom": 2.422, "formation_energy_ev_per_atom": 0.103, "refractive_index": 3.256, "tauc_gap_ev": 1.027, "bulk_modulus_gpa": 13.844, "shear_modulus_gpa": 6.48, "hse06_gap_between_levels_at_gamma_ev": 0.342, "failures": ["It gave no response to a field. Its gap in r²SCAN is under 0.25 eV, which is too narrow for a finite field."], "structure_from_the_learned_potential": {"cubic_cell_side_angstrom": 13.682, "positions_angstrom": {"Ag": [[12.487, 5.633, 0.223], [6.834, 12.321, 12.975], [11.95, 12.95, 8.941], [8.273, 8.267, 8.636], [1.832, 0.471, 10.441], [5.492, 6.671, 4.481], [1.357, 9.519, 1.323], [5.065, 9.972, 9.803], [11.072, 8.232, 10.115], [7.214, 9.233, 2.089], [10.455, 10.811, 2.781], [8.218, 3.929, 4.069]], "S": [[4.53, 4.693, 11.141], [0.704, 13.276, 8.087], [5.632, 10.884, 1.024], [5.61, 13.355, 11.093], [4.663, 2.647, 10.922], [2.794, 11.035, 10.358], [8.068, 3.393, 8.262], [12.689, 4.983, 9.694], [11.253, 3.391, 5.302], [3.218, 4.156, 5.776], [10.824, 4.091, 12.093], [12.158, 2.56, 11.665], [2.572, 2.253, 2.104], [1.435, 11.854, 13.54], [6.725, 2.297, 0.979], [6.302, 5.417, 10.364], [1.344, 1.097, 6.858], [13.648, 11.481, 12.19], [10.717, 4.318, 3.526], [5.35, 0.859, 0.603], [9.396, 3.197, 13.237], [5.209, 4.207, 5.326], [1.838, 9.21, 5.276], [1.457, 4.236, 11.815], [6.014, 12.388, 9.371], [8.719, 0.204, 3.816], [12.338, 13.5, 1.159], [3.308, 2.188, 9.47], [11.761, 0.93, 2.728]], "Se": [[2.579, 7.531, 8.186], [12.027, 3.665, 1.829], [8.007, 6.536, 1.541], [8.699, 9.602, 4.305], [13.094, 10.673, 2.903], [8.956, 10.968, 8.86], [7.988, 2.404, 11.679], [12.244, 6.596, 6.51], [6.177, 5.679, 0.235], [1.35, 13.089, 3.724], [8.958, 0.556, 10.621], [4.856, 5.228, 2.042], [5.975, 0.974, 5.194], [6.076, 9.05, 7.623], [9.009, 12.172, 0.829], [5.965, 3.18, 2.942], [5.874, 8.545, 11.887], [13.291, 10.033, 7.783], [12.509, 9.089, 0.11], [13.208, 8.399, 3.543], [6.253, 4.713, 8.229], [1.029, 3.845, 9.73], [9.298, 6.284, 9.796], [8.249, 1.506, 5.62], [12.773, 7.5, 12.082], [3.108, 9.935, 3.667], [5.343, 9.194, 4.093], [2.787, 7.368, 10.556], [4.408, 13.302, 8.012], [0.154, 1.005, 5.012], [10.196, 11.855, 7.047], [10.734, 13.192, 4.241], [10.641, 10.735, 10.457], [10.37, 1.369, 8.963], [0.698, 5.178, 3.338], [7.982, 6.18, 5.449], [9.689, 4.879, 7.966], [4.297, 11.758, 6.342], [2.356, 5.988, 4.82], [7.795, 9.862, 11.736], [11.411, 9.966, 6.333], [3.423, 1.794, 0.033], [11.594, 7.741, 1.873], [13.105, 6.883, 8.735], [4.718, 7.145, 7.366], [13.059, 4.422, 6.058], [1.292, 11.195, 6.683], [2.779, 7.402, 0.811], [9.151, 9.5, 13.673], [10.657, 13.389, 13.345], [9.346, 6.994, 13.369], [3.296, 0.644, 3.365], [13.156, 13.407, 11.285], [1.404, 5.515, 1.043], [6.168, 12.316, 4.93], [3.218, 12.518, 12.142], [9.589, 7.435, 4.323], [4.369, 9.628, 13.506], [1.537, 9.308, 11.068], [0.219, 2.702, 12.997]]}}, "structure_relaxed_by_dft": {"cubic_cell_side_angstrom": 13.912, "positions_angstrom": {"Ag": [[13.03, 5.437, 0.765], [7.498, 12.135, 13.469], [12.098, 13.111, 9.407], [7.698, 8.64, 8.374], [1.699, 0.64, 10.674], [5.655, 6.622, 4.232], [1.345, 9.656, 1.07], [4.818, 9.494, 10.223], [11.299, 8.491, 10.584], [7.068, 9.166, 2.214], [11.043, 10.733, 2.457], [8.271, 4.169, 4.475]], "S": [[4.514, 4.606, 11.155], [0.613, 13.178, 8.404], [5.802, 10.92, 0.969], [6.512, 13.206, 11.545], [4.536, 2.531, 11.089], [2.606, 11.186, 10.433], [8.453, 3.94, 8.366], [12.701, 4.899, 9.427], [11.452, 3.604, 5.346], [3.522, 4.12, 5.802], [10.636, 4.273, 11.852], [12.087, 2.786, 11.796], [2.609, 2.36, 2.171], [1.645, 12.116, 13.663], [6.767, 2.2, 0.891], [6.351, 5.306, 10.617], [1.218, 0.898, 7.309], [13.808, 11.924, 12.593], [10.702, 4.636, 3.71], [5.279, 0.842, 0.555], [9.149, 3.405, 12.932], [5.54, 4.299, 5.423], [2.014, 9.347, 5.022], [1.251, 4.456, 11.782], [6.233, 11.788, 10.138], [8.945, 0.351, 3.81], [12.611, 13.881, 1.282], [3.346, 2.028, 9.506], [12.153, 1.065, 2.914]], "Se": [[2.246, 7.25, 8.385], [11.174, 3.909, 1.696], [7.984, 6.592, 1.701], [9.073, 9.897, 3.94], [13.632, 10.905, 2.726], [9.058, 11.161, 8.652], [7.887, 2.242, 11.508], [13.053, 6.715, 6.301], [6.182, 5.68, 0.321], [1.564, 13.402, 4.019], [9.222, 0.438, 10.731], [4.978, 4.982, 2.112], [6.27, 1.253, 5.773], [5.326, 9.22, 7.688], [9.355, 12.533, 1.257], [6.252, 3.034, 2.945], [6.151, 8.345, 12.276], [13.369, 10.025, 7.763], [12.768, 9.007, 0.06], [0.156, 8.746, 3.672], [6.459, 4.892, 8.378], [0.767, 3.847, 9.773], [9.142, 7.106, 9.813], [8.566, 1.685, 5.7], [12.826, 7.335, 12.33], [3.532, 10.251, 3.726], [5.512, 9.202, 4.425], [2.624, 7.59, 10.721], [4.926, 13.334, 8.97], [0.177, 0.86, 5.378], [10.46, 12.075, 6.989], [10.98, 13.637, 4.29], [10.609, 10.992, 10.442], [10.669, 1.397, 9.204], [1.055, 5.438, 3.235], [8.04, 6.686, 5.47], [9.821, 5.66, 8.097], [4.412, 12.462, 6.894], [2.665, 5.957, 4.92], [8.052, 9.68, 11.782], [11.662, 10.242, 6.135], [3.397, 1.846, 0.063], [12.236, 7.704, 1.924], [13.043, 6.947, 8.793], [4.438, 7.039, 7.607], [13.446, 4.487, 5.92], [1.23, 11.347, 7.059], [2.928, 7.774, 0.528], [9.282, 9.331, 13.819], [10.828, 13.796, 13.845], [9.506, 7.001, 13.854], [3.381, 0.899, 3.566], [13.368, 13.881, 11.684], [1.752, 5.743, 0.945], [6.351, 12.779, 5.593], [3.171, 12.684, 12.151], [9.71, 7.656, 4.149], [4.635, 9.893, 13.385], [1.315, 9.542, 11.124], [13.744, 3.252, 13.182]]}}, "run_times": ["melt and quench on the learned potential PET-MAD-S 1.6 (with VASP's single points, to correct its pressure), 6 runs (96 to 104 atoms): 4,877 to 5,354 s each on 4 vCPUs (AMD EPYC).", "r²SCAN+rVV10 relaxation in VASP, 6 runs (96 to 104 atoms): 551 to 1,871 s each on 16 vCPUs (AMD EPYC, Intel Xeon).", "a step, with no result, 4 runs: 75 to 179 s each on 16 vCPUs (AMD EPYC, Intel Xeon).", "r²SCAN+rVV10 elastic constants in VASP, 6 runs (96 to 104 atoms): 809 to 1,803 s each on 16 vCPUs (AMD EPYC).", "HSE06 levels in VASP, 4 runs (96 to 104 atoms): 193 to 500 s each on 16 vCPUs (AMD EPYC, Intel Xeon).", "r²SCAN optical spectrum in VASP, 4 runs (96 to 104 atoms): 528 to 1,195 s each on 16 vCPUs (AMD EPYC, Intel Xeon)."]}